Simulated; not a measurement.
{"formula": "Mg2AsH", "space_group": "P2_1/m", "property": "relaxed structure and formation energy", "method": {"name": "r²SCAN", "program": "dft", "known_error": "On compounds other than oxides and halides in our tests, it missed measured formation enthalpies by 0.06 eV per atom and volumes by 1.6% on average. Its competing phases and elements may have used any of our builds. Put on one zero, their energies agreed within 0.13 meV per atom in nine of ten, but about one magnetic run in fifty ended in another state."}, "notes": ["The hull is built from a list of measured and predicted phases of these elements, in the same method. Most of those were relaxed by a learned potential and then loosely by DFT, which in a few left the potential's cell as it was.", "The formation energy leaves out zero-point energy, which matters with so much hydrogen.", "A label such as Mg1 counts that element's sites, in the structure's order.", "The formation energy is relative to hcp Mg, black As (not its usual form) and H₂ molecules.", "Our list of phases has no other structure of this formula, so none was compared.", "The gap in r²SCAN is typically 20 to 30% too narrow, by our tests."], "caution": "Some of these results are doubtful; see the notes after them.", "structure": {"cell": {"a": 6.194, "b": 4.147, "c": 7.052, "beta": 111.04}, "sites": [["Mg", "2e", 0.1741, 0.25, 0.1636], ["Mg", "2e", 0.7796, 0.25, 0.3755], ["As", "2e", 0.058, 0.25, 0.7659], ["H", "2e", 0.474, 0.25, 0.3246]], "relaxed_in": "r²SCAN", "before_relaxation": {"source": "a calculated one from the Alexandria database", "space_group": "P2_1/m", "cell": {"a": 5.73, "b": 4.177, "c": 6.848, "beta": 105.12}, "sites": [["Mg", "2e", 0.1498, 0.25, 0.1621], ["Mg", "2e", 0.7506, 0.25, 0.4246], ["As", "2e", 0.1123, 0.25, 0.7701], ["H", "2e", 0.4192, 0.25, 0.379]]}}, "values": {"formation_energy_eV_per_atom": -0.528, "energy_above_hull_meV_per_atom": 68, "cohesive_energy_eV_per_atom": 2.68, "band_gap_eV": 2.28, "gap_is_direct": false, "least_direct_gap_eV": 2.42, "density_g_per_cm3": 2.45, "volume_Å3_per_atom": 21.13, "magnetic_order": "none", "dimensions_of_bonding": 3, "is_polar": false, "nearest_neighbours_Å": {"Mg–H": 1.8, "Mg–As": 2.63}, "neighbours": {"Mg1": "1 H at 1.80 Å and 3 As (1 at 2.63 and 2 at 2.67 Å) [MgHAs₃ tetrahedron, angles 102 to 120°]", "Mg2": "1 H at 1.80 Å and 3 As (2 at 2.65 and 1 at 2.67 Å) [MgHAs₃ tetrahedron, angles 101 to 117°]", "As": "6 Mg (1 at 2.63, 2 at 2.65 and 3 at 2.67 Å)", "H": "2 Mg at 1.80 Å (155° apart)"}, "shortest_distances_of_other_pairs_Å": {"Mg–Mg": 3.27}, "lowest_mixture_of_other_formulas": [{"formula": "Mg3As2", "space_group": "Ia-3", "share_of_atoms": 0.625, "formation_energy_eV_per_atom": -0.794, "structure_is_from": "the Materials Project"}, {"formula": "MgH2", "space_group": "P4_2/mnm", "share_of_atoms": 0.375, "formation_energy_eV_per_atom": -0.265, "structure_is_from": "the Materials Project"}], "energy_above_that_mixture_meV_per_atom": 68}, "notes_on_the_results": {"notes": ["DFT reaches this structure both by itself and after a learned potential has taken the relaxation's first steps. No distortion of lower symmetry was looked for, except any that an order of spins or orbitals brings, so the crystal may be unstable against one.", "The crystal's relaxation moved far from the starting structure.", "Through its 3 As and 1 H, each Mg shares edges with 3 Mg, and corners with 10 Mg (Mg–H/As–Mg 90 to 169°).", "No moments survive from a start with parallel spins.", "The band gap is indirect, from Γ to a point near k = (0, 0.45, 0.5). The least direct gap lies at a point near k = (0.39, 0, −0.07). Here k is in the reciprocal axes of the conventional cell."]}, "run_times": {"relaxation_and_ground_state": ["The learned potential PET-MAD, first guess at the structure, which DFT may not use (8 atoms): 21 s on 4 vCPUs (AMD EPYC).", "r²SCAN single point, 3 runs (8 atoms): from 11 s (240 k-points) to 13 s (60 k-points, spin-polarised) on 4 vCPUs (Intel Xeon), summing to 37 s.", "r²SCAN relaxation, 4 runs (8 atoms): from 5 s (54 k-points, 2 steps) to 18 s (60 k-points, 11 steps) on 4 vCPUs (Intel Xeon), summing to 45 s.", "r²SCAN single point with band energies, 3 runs (8 atoms, 54 k-points): from 9 s (bands at 32 k-points) to 10 s (bands at 130 k-points) on 4 vCPUs (Intel Xeon), summing to 28 s.", "Together these used 8.7 vCPU-minutes."]}}